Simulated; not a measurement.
{"formula": "Mg2CdSeS2", "space_group": "Cmc2_1", "property": "point defect", "of": {"defect": "Se on S's site"}, "method": {"name": "HSE06 supercell at one k-point, with the atoms held where r²SCAN+rVV10 left them after a search in PBEsol, and corrected for its size", "program": "VASP 6.6.1, with our DFT code for the band gap and the permittivities, and pydefect 0.10.1 for the correction", "known_error": "This sort of defect wasn't checked systematically, but donors' levels deeper than 0.1 eV were 0.3 eV from measured ones on average, and anion vacancies' 0.5 eV."}, "notes": ["Charges from +2 to −2 were calculated, in a supercell of 48 atoms whose images lie 9.7 Å apart. There, at one mean-value k-point, away from Γ, VASP relaxed 15 defect structures with PBEsol, and then, with r²SCAN+rVV10, the best at each charge that the defect held. A relaxation stops, often at its first step in the second functional, once it is predicted to gain under 4 meV more in the first or 8 meV in the second, and that gain is counted. One that runs out of steps may have up to 50 meV left. The size correction (after Kumagai and Oba) uses a static permittivity of 7.0 to 7.7 by axis.", "An electron that might trap itself beside it wasn't sought.", "The remaining notes are on the crystal's structure and ground state.", "The gap in r²SCAN+rVV10 is typically 20 to 30% too narrow, by our tests."], "caution": "Some of these results are doubtful; see the notes after them.", "structure": {"cell": {"a": 12.379, "b": 7.112, "c": 6.644}, "sites": [["Mg", "8b", 0.1739, 0.1601, 0], ["Cd", "4a", 0, 0.3201, 0.4829], ["Se", "4a", 0, 0.3205, 0.8823], ["S", "8b", 0.1735, 0.1604, 0.3684]], "relaxed_in": "r²SCAN+rVV10", "starting_structure": "a calculated one from the Alexandria database"}, "values": {"stable_charges": null, "transition_levels": null}, "ground_state": {"method": "r²SCAN+rVV10", "program": "our DFT code", "energy_above_hull_meV_per_atom": 59, "magnetic_order": "none"}, "notes_on_the_results": {"notes": ["VASP then ran HSE06 on two of the defect's structures and on the perfect cell, with the atoms held. Those are the states that were stable in r²SCAN or might become so, and the hybrid hasn't tested any other charge. The valence-band top is the perfect cell's highest level, moved by r²SCAN's step from its k-point to the true top, and the gap of 3.4 eV is HSE06's by our DFT code.", "Its levels in HSE06 aren't settled, since the study in r²SCAN, with self-interaction taken out, traps a hole on it, and the hybrid binds it less than that study does, and by under 0.6 eV if at all, on a structure from that study.", "Counting from the valence-band top, the study from r²SCAN+rVV10's energies, in the same gap, has (+1/0) at 0.34 eV. That study's energy at a charge of +1 isn't plain r²SCAN's, whose self-interaction tends to spread a carrier. The trapped hole's energy is taken from its orbital, as calculated in the same structure without that carrier. Not all of that study's levels are settled.", "These further numbers aren't settled. By HSE06's own states, at +1 and 0, (+1/0) lies 0.07 eV inside the valence band, and the charge is 0 throughout the gap."]}, "run_times": {"this_property": ["Our DFT code, r²SCAN single point, 2 runs (12 atoms): 8 s (36 k-points) and 43 s (128 k-points) on 4 vCPUs.", "Our DFT code, r²SCAN single point with band energies, 3 runs (12 atoms): from 18 s (36 k-points, bands at 4 k-points) to 36 s (36 k-points, bands at 63 k-points) on 4 vCPUs (Intel Xeon), summing to 77 s.", "Our DFT code, HSE06 single point with band energies (12 atoms, 36 k-points, bands at 1 k-point): 70 s on 16 vCPUs (Intel Xeon).", "Our DFT code, r²SCAN DFPT Γ-point phonons, permittivity and Born charges with their ground state (12 atoms, 72 k-points, further k-points of its own for the field's response): 35 s on 16 vCPUs (AMD EPYC).", "pydefect, finite-size charge corrections, 21 runs: 2 to 6 s each on 4 vCPUs, summing to 61 s.", "Its runs, timed or not, include those on the perfect crystal, and the semilocal search for the defect's structures."]}}